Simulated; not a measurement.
{"material": "I4/mcm Fe₂B(101) on P6/mmm YSi₂(10-10)", "family": "joints between two conductors", "design": {"substrate": "YSi2 P6/mmm", "film": "Fe2B", "fit": 1}, "method": "One abrupt interface between two stoichiometric slabs in vacuum, at 0 K, with the film strained to the substrate. Indices are on the axes of each space group's standard setting. Each crystal was relaxed beforehand in r²SCAN+rVV10 in VASP. The learned potential PET-MAD ranked its faces and endings, and with D3 chose the arrangement, and but for magnetic metals and some other magnets set the film's thinning and inner displacements and each slab's far face, which DFT holds as they are. r²SCAN+rVV10 in our DFT code (PAW, 480 eV, dipole correction) relaxed up to 6 Å on each side of the interface, and the same atoms of each slab alone, for up to three pairs of endings. The values are those of the pair with the highest work of separation less the cost of its two cuts, which is the potential's less what the bare slabs gain in DFT.", "check_against_measurements": {"summary": "The works were compared with published values for 30 pairs. The 6 pairs of solid elements, whose values rest on estimated surface energies, were 0.27 J/m² off (root mean square), but the 24 of a metal on a carbide, nitride or boride, mostly measured as liquid drops and then raised by 28% (the median by which the solid metals' calculated surface energies exceed their liquids' measured surface tensions), were 1.3 J/m² too high on average, and their differences hardly beat predicting none (1.15 against 1.26 J/m²). The work functions of 41 faces, nearly all of elements, were 0.31 eV off, and 0.11 eV too low on average. Works between other compounds, and the distance, are unchecked. About a fifth of the library was added after this comparison: most of its magnets, ordered alloys and semimetals, every crystal of over 24 atoms, and those with Pr, Nd or a noble gas.", "properties": {"work of separation": {"bar": "missed, with an error in a change of 1.18 J/m², against a bar of 0.45 and 1.44 for predicting no change", "least_change_taken_as_resolved": "1.45 J/m²"}, "contact potential": {"bar": "missed, with an error in a change of 0.41 eV, against a bar of 0.30 and 0.82 for predicting no change", "least_change_taken_as_resolved": "0.45 eV"}}}, "warnings": ["Nothing tests how far the two crystals would react in time, or whether this interface could be grown. Other faces, endings or oxygen contents can give very different values."], "caution": "Some of these results are doubtful; see the notes after them.", "substrate": {"formula": "YSi2", "space_group": "P6/mmm", "lattice_lengths_A": [4.067, 4.067, 3.975], "face": "(10-10)", "cells_in_the_ending": 1, "outer_planes_before_relaxing": "Si, Y at 1.2 Å, Si at 2.3 Å", "on_the_relaxed_bare_face": "each element's outermost atom lies at a depth of 0.0 Å for Si and 1.1 Å for Y", "bare_work_function_eV": 4.56}, "film": {"formula": "Fe2B", "space_group": "I4/mcm", "lattice_lengths_A": [5.081, 5.081, 4.226], "face": "(101)", "cells_in_the_ending": 1, "outer_planes_before_relaxing": "FeB, Fe at 0.5 Å, FeB at 1.8 Å, Fe at 2.2 Å", "on_the_relaxed_bare_face": "each element's outermost atom lies at a depth of 0.0 Å for Fe and 0.4 Å for B", "note": "The lattice lengths are the unstrained crystal's, and the bare levels the strained film's.", "bare_work_function_eV": 4.23}, "fit": "4 cells of Fe₂B(101) on 4 of YSi₂(10-10), with [1-1-1] along [1-210], in 64.7 Å² and 132 atoms; the film is strained by −1.2% and −2.5% in the plane and +2.1% along its normal", "values": {"work_of_separation_J_per_m2": 3.76, "shortest_distance_across_A": 2.09, "contact_potential_eV": -0.34}, "standard_errors": {}, "definitions": {"work_of_separation_J_per_m2": "The energy to part the interface into two relaxed slabs, with the film still strained.", "shortest_distance_across_A": "The shortest distance between an atom of the substrate and one of the film.", "contact_potential_eV": "The film's work function less the substrate's, on the bare faces that join."}, "search": ["the learned potential PET-MAD, with D3's dispersion, relaxed 32 placings, and has a work of separation of 4.67 J/m² for this one", "YSi₂ ends, before relaxing and in one cell of its face, in Si, Y at 1.2 Å, Si at 2.3 Å", "Fe₂B ends, before relaxing and in one cell of its face, in FeB, Fe at 0.5 Å, FeB at 1.8 Å, Fe at 2.2 Å", "the potential has no spin, and was given Cr in place of Fe", "in the search, ferromagnetic Fe₂B kept its bulk's structure throughout"], "other_endings": [], "bonding": "shortest distance across 2.09 Å (B–Si, the film's atom first); contacts within 1.17 times their covalent radii and 0.7 Å of both atoms' shortest: B–Si 6.2 per nm² at 2.09–2.25 Å, Fe–Si 30.9 per nm² at 2.28–2.64 Å, Fe–Y 3.1 per nm² at 2.82–2.92 Å, B–Y 1.5 per nm² at 2.85 Å", "structure": {"cell_A": [[0.0, 4.067, 0.0], [-15.901, 0.0, 0.0], [0.0, 0.0, 38.4]], "symbols": "Si Y Si Si Y Si Si Y Si Si Y Si Si Y Si Si Y Si Si Y Si Si Y Si Si Y Si Si Y Si Si Y Si Si Y Si Si Y Si Si Y Si Si Y Si Si Y Si Fe B Fe Fe B Fe Fe B Fe Fe B Fe Fe B Fe Fe B Fe Fe B Fe Fe B Fe Fe B Fe Fe B Fe Fe B Fe Fe B Fe Fe B Fe Fe B Fe Fe B Fe Fe B Fe Fe B Fe Fe B Fe Fe B Fe Fe B Fe Fe B Fe Fe B Fe Fe B Fe Fe B Fe Fe B Fe Fe B Fe Fe B Fe Fe B Fe", "substrate_atoms": 48, "positions_from_the_learned_potential_A": [[-9.94, 4.06, 6.89], [-11.93, 2.03, 7.97], [-9.94, 4.06, 9.17], [-9.94, 2.03, 10.37], [-11.93, 4.07, 11.57], [-9.94, 2.03, 12.68], [-9.94, 4.07, 13.86], [-11.93, 2.04, 15.0], [-9.83, 3.98, 16.15], [-9.87, 1.93, 17.44], [-11.9, 4.04, 18.13], [-9.99, 0.35, 20.14], [-5.96, 4.06, 6.89], [-7.95, 2.03, 7.97], [-5.96, 4.06, 9.17], [-5.96, 2.03, 10.37], [-7.95, 4.07, 11.57], [-5.96, 2.03, 12.68], [-5.96, 4.07, 13.86], [-7.9, 1.98, 15.02], [-5.9, 4.0, 16.21], [-5.9, 1.93, 17.47], [-7.86, 3.81, 18.43], [-6.03, 1.48, 20.0], [-1.99, 4.06, 6.89], [-3.97, 2.03, 7.97], [-1.99, 4.06, 9.17], [-1.99, 2.03, 10.37], [-3.98, 4.07, 11.57], [-1.99, 2.03, 12.68], [-1.99, 4.07, 13.86], [-3.98, 2.05, 15.02], [-2.04, 0.13, 16.22], [-2.05, 2.2, 17.47], [-3.96, 0.08, 18.59], [-2.02, 2.32, 20.02], [-13.91, 4.06, 6.89], [-15.9, 2.03, 7.97], [-13.91, 4.06, 9.17], [-13.91, 2.03, 10.37], [-0.0, 4.07, 11.57], [-13.91, 2.03, 12.68], [-13.91, 4.07, 13.86], [-0.04, 2.11, 15.04], [-14.0, 0.11, 16.17], [-13.96, 2.18, 17.48], [-0.1, 0.37, 18.45], [-13.94, 3.28, 20.1], [-13.54, 2.43, 31.51], [-15.67, 2.43, 31.24], [-15.14, 0.39, 30.96], [-13.03, 0.37, 29.85], [-0.58, 1.39, 29.58], [-14.63, 2.4, 29.3], [-15.17, 0.35, 28.2], [-13.32, 1.36, 27.92], [-0.87, 2.38, 27.64], [-14.65, 2.36, 26.54], [-14.13, 0.33, 26.26], [-0.35, 0.32, 25.99], [-0.89, 2.34, 24.88], [-14.94, 3.35, 24.6], [-14.42, 1.32, 24.33], [-0.38, 0.28, 23.22], [-15.75, 2.31, 22.95], [-13.9, 3.32, 22.67], [-14.44, 1.28, 21.56], [-0.67, 1.27, 21.29], [-0.14, 3.3, 21.01], [-9.57, 3.45, 31.51], [-11.69, 3.44, 31.24], [-11.17, 1.41, 30.96], [-9.05, 1.39, 29.85], [-12.5, 2.4, 29.58], [-10.65, 3.41, 29.3], [-11.19, 1.37, 28.2], [-9.34, 2.38, 27.92], [-12.79, 3.39, 27.64], [-10.68, 3.38, 26.54], [-10.15, 1.34, 26.26], [-12.28, 1.34, 25.99], [-12.82, 3.36, 24.88], [-10.97, 0.3, 24.6], [-10.44, 2.33, 24.33], [-12.3, 1.3, 23.22], [-11.78, 3.33, 22.95], [-9.93, 0.27, 22.67], [-10.47, 2.3, 21.56], [-12.59, 2.29, 21.29], [-12.07, 0.25, 21.01], [-5.59, 0.4, 31.51], [-7.72, 0.39, 31.24], [-7.19, 2.42, 30.96], [-5.08, 2.41, 29.85], [-8.53, 3.42, 29.58], [-6.68, 0.36, 29.3], [-7.22, 2.39, 28.2], [-5.37, 3.4, 27.92], [-8.82, 0.34, 27.64], [-6.7, 0.33, 26.54], [-6.18, 2.36, 26.26], [-8.3, 2.35, 25.99], [-8.84, 0.31, 24.88], [-6.99, 1.32, 24.6], [-6.47, 3.35, 24.33], [-8.33, 2.32, 23.22], [-7.8, 0.28, 22.95], [-5.95, 1.29, 22.67], [-6.49, 3.31, 21.56], [-8.62, 3.31, 21.29], [-8.09, 1.27, 21.01], [-1.62, 1.42, 31.51], [-3.74, 1.41, 31.24], [-3.22, 3.44, 30.96], [-1.1, 3.42, 29.85], [-4.55, 0.37, 29.58], [-2.7, 1.38, 29.3], [-3.24, 3.4, 28.2], [-1.39, 0.35, 27.92], [-4.84, 1.36, 27.64], [-2.73, 1.35, 26.54], [-2.2, 3.38, 26.26], [-4.33, 3.37, 25.99], [-4.87, 1.33, 24.88], [-3.02, 2.34, 24.6], [-2.49, 0.3, 24.33], [-4.35, 3.33, 23.22], [-3.83, 1.3, 22.95], [-1.98, 2.31, 22.67], [-2.52, 0.26, 21.56], [-4.64, 0.26, 21.29], [-4.12, 2.29, 21.01]], "relaxed_positions_A": [[-9.94, 4.06, 6.89], [-11.93, 2.03, 7.97], [-9.94, 4.06, 9.17], [-9.94, 2.03, 10.37], [-11.93, 4.07, 11.57], [-9.94, 2.03, 12.68], [-9.94, 4.07, 13.86], [-11.94, 2.05, 14.97], [-9.88, 4.01, 16.15], [-9.9, 1.96, 17.51], [-11.94, 4.09, 18.18], [-10.0, 0.38, 20.22], [-5.96, 4.06, 6.89], [-7.95, 2.03, 7.97], [-5.96, 4.06, 9.17], [-5.96, 2.03, 10.37], [-7.95, 4.07, 11.57], [-5.96, 2.03, 12.68], [-5.96, 4.07, 13.86], [-7.92, 2.01, 14.98], [-5.95, 4.02, 16.18], [-5.93, 1.95, 17.53], [-7.89, 3.86, 18.43], [-6.01, 1.44, 20.05], [-1.99, 4.06, 6.89], [-3.97, 2.03, 7.97], [-1.99, 4.06, 9.17], [-1.99, 2.03, 10.37], [-3.98, 4.07, 11.57], [-1.99, 2.03, 12.68], [-1.99, 4.07, 13.86], [-3.98, 2.05, 15.0], [-2.04, 0.12, 16.19], [-2.05, 2.19, 17.52], [-3.98, 0.06, 18.54], [-2.0, 2.28, 20.02], [-13.91, 4.06, 6.89], [-15.9, 2.03, 7.97], [-13.91, 4.06, 9.17], [-13.91, 2.03, 10.37], [-0.0, 4.07, 11.57], [-13.91, 2.03, 12.68], [-13.91, 4.07, 13.86], [-0.05, 2.07, 15.01], [-13.99, 0.09, 16.17], [-13.99, 2.19, 17.67], [-0.14, 0.29, 18.47], [-13.93, 3.23, 20.14], [-13.53, 2.42, 31.46], [-15.66, 2.42, 31.18], [-15.13, 0.38, 30.91], [-13.02, 0.36, 29.8], [-0.57, 1.38, 29.53], [-14.62, 2.39, 29.25], [-15.16, 0.34, 28.14], [-13.31, 1.35, 27.87], [-0.86, 2.37, 27.59], [-14.64, 2.35, 26.48], [-14.12, 0.31, 26.21], [-0.36, 0.32, 25.96], [-0.86, 2.33, 24.82], [-14.91, 3.4, 24.66], [-14.43, 1.34, 24.29], [-0.37, 0.21, 23.23], [-15.78, 2.2, 22.84], [-13.95, 3.3, 22.72], [-14.4, 1.23, 21.43], [-0.6, 1.21, 21.33], [-0.13, 3.23, 21.06], [-9.56, 3.44, 31.46], [-11.68, 3.43, 31.18], [-11.16, 1.39, 30.91], [-9.04, 1.38, 29.8], [-12.49, 2.39, 29.53], [-10.64, 3.4, 29.25], [-11.18, 1.36, 28.14], [-9.33, 2.37, 27.87], [-12.78, 3.38, 27.59], [-10.67, 3.37, 26.48], [-10.14, 1.33, 26.21], [-12.28, 1.34, 25.97], [-12.79, 3.35, 24.85], [-10.93, 0.35, 24.66], [-10.44, 2.36, 24.3], [-12.3, 1.25, 23.27], [-11.81, 3.26, 22.9], [-9.96, 0.31, 22.71], [-10.46, 2.35, 21.48], [-12.55, 2.3, 21.41], [-12.11, 0.29, 21.09], [-5.58, 0.39, 31.46], [-7.71, 0.38, 31.18], [-7.18, 2.41, 30.91], [-5.07, 2.4, 29.8], [-8.52, 3.41, 29.53], [-6.67, 0.35, 29.25], [-7.21, 2.38, 28.14], [-5.36, 3.39, 27.87], [-8.81, 0.33, 27.59], [-6.69, 0.32, 26.48], [-6.17, 2.35, 26.21], [-8.3, 2.36, 25.96], [-8.8, 0.31, 24.84], [-6.95, 1.37, 24.63], [-6.45, 3.38, 24.27], [-8.32, 2.3, 23.22], [-7.81, 0.24, 22.85], [-5.97, 1.32, 22.65], [-6.45, 3.37, 21.38], [-8.56, 3.39, 21.35], [-8.09, 1.38, 21.04], [-1.61, 1.4, 31.46], [-3.73, 1.4, 31.18], [-3.21, 3.43, 30.91], [-1.09, 3.41, 29.8], [-4.54, 0.36, 29.53], [-2.69, 1.37, 29.25], [-3.23, 3.39, 28.14], [-1.38, 0.34, 27.87], [-4.83, 1.35, 27.59], [-2.72, 1.33, 26.48], [-2.19, 3.36, 26.21], [-4.33, 3.38, 25.95], [-4.83, 1.32, 24.81], [-2.98, 2.38, 24.63], [-2.49, 0.32, 24.26], [-4.34, 3.28, 23.2], [-3.84, 1.21, 22.81], [-2.0, 2.28, 22.65], [-2.46, 0.23, 21.34], [-4.57, 0.28, 21.32], [-4.1, 2.31, 21.02]], "largest_force_eV_per_A": 0.059}, "notes_on_the_results": {"warnings": ["The joined cell has rearranged, moving an atom of Si in YSi₂ by 1.7 Å, and another search could end elsewhere.", "The crystals have begun to react or mix, and the values include that. These atoms have lost at least half of their shortest bonds to their own crystal, and are bonded to the other: 1 Si of YSi₂ (from Si to B)."]}, "run_times": ["structure search with the learned potential PET-MAD and D3 (132 atoms): 245 s on 16 vCPUs (AMD EPYC).", "r²SCAN+rVV10 relaxation of a slab in our DFT code, 3 runs (48 to 132 atoms): 54 to 1,389 s each on 16 vCPUs (AMD EPYC).", "r²SCAN+rVV10 single point of a slab in our DFT code, 3 runs (48 to 132 atoms): 20 to 375 s each on 16 vCPUs (AMD EPYC, Intel Xeon)."]}